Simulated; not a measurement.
{"formula": "C12H19BiCl2N2", "space_group": "P-1", "property": "refractive index and optical absorption", "method": {"name": "r²SCAN+rVV10 by independent particles, moved to HSE06's gap, without excitons, local fields, phonons or spin–orbit coupling", "program": "dft", "known_error": "In our tests on three crystals of molecules or rare-gas atoms the refractive index was 6 to 9% too high, partly because their relaxed cells are denser than the measured ones."}, "notes": ["Local fields, which are strong in a molecule or a molecular ion, would lower the index most along its bonds, and can halve the birefringence. If p, d or f levels of Bi form a band edge, spin–orbit coupling mixes them, which can brighten a weak or forbidden transition, though not one that parity forbids, and can shrink the spread between polarisations.", "The onsets rest on HSE06's gap, which is too narrow in such crystals, and leave out excitons, which lower a real edge and so take back much of that error, or reverse it. In our two tests, that gap lay 0.3 and 0.4 eV above the measured edge of absorption.", "Coordinates of k are in the reciprocal axes of the conventional cell.", "The remaining notes are on the crystal's structure and ground state.", "Without spin–orbit coupling, the gap in r²SCAN+rVV10 of a compound of Pb, Bi or Po can be far wider than the real one, as it is in PbTe and Bi₂Te₃.", "With spin–orbit coupling a gap in r²SCAN+rVV10 is usually too narrow, so it needn't be nearer the real one than the gap without."], "caution": "Some of these results are doubtful; see the notes after them.", "values": {"refractive_index_at_long_wavelengths": 1.78, "electronic_permittivity": 3.16, "refractive_index_at_589_nm": 1.82, "refractive_index_at_589_nm_by_polarisation": {"along a": 1.75, "at 38° from b": 1.83, "at 21° from c": 1.88}, "birefringence_at_long_wavelengths": 0.108, "birefringence_at_589_nm": 0.122, "abbe_number": 25, "onset_of_direct_absorption_at_1_per_μm_eV": 4.74, "onset_above_band_gap_eV": 0.08, "onset_of_direct_absorption_at_10_per_μm_eV": 4.89, "direct_absorption_at_589_nm_per_μm": 0, "efficiency_of_an_ideal_solar_cell_0.5_μm_thick_by_direct_absorption_percent": 0.0}, "structure": {"cell": {"a": 8.143, "b": 10.122, "c": 10.248, "alpha": 66.32, "beta": 75.54, "gamma": 82.54}, "sites": [["N", "2i", 0.2095, 0.2253, 0.4335], ["N", "2i", 0.2822, 0.3389, 0.8356], ["H", "2i", 0.0069, 0.1466, 0.393], ["H", "2i", 0.032, 0.8396, 0.4331], ["H", "2i", 0.0327, 0.6819, 0.5922], ["H", "2i", 0.0614, 0.2295, 0.961], ["H", "2i", 0.0717, 0.4732, 0.8706], ["H", "2i", 0.2156, 0.441, 0.987], ["H", "2i", 0.2125, 0.9072, 0.0808], ["H", "2i", 0.2261, 0.3969, 0.2306], ["H", "2i", 0.2425, 0.7274, 0.9711], ["H", "2i", 0.2396, 0.1644, 0.0415], ["H", "2i", 0.2534, 0.0041, 0.4649], ["H", "2i", 0.2726, 0.8051, 0.7026], ["H", "2i", 0.2804, 0.2234, 0.2212], ["H", "2i", 0.2708, 0.5581, 0.7993], ["H", "2i", 0.4233, 0.3084, 0.2668], ["H", "2i", 0.4283, 0.0971, 0.4543], ["H", "2i", 0.4734, 0.577, 0.2475], ["H", "2i", 0.4848, 0.3074, 0.9415], ["H", "2i", 0.4785, 0.7655, 0.1957], ["C", "2i", 0.027, 0.2114, 0.4514], ["C", "2i", 0.1974, 0.2037, 0.938], ["C", "2i", 0.2052, 0.4603, 0.876], ["C", "2i", 0.2273, 0.943, 0.9635], ["C", "2i", 0.2262, 0.0896, 0.8751], ["C", "2i", 0.2435, 0.8412, 0.9011], ["C", "2i", 0.243, 0.1325, 0.7254], ["C", "2i", 0.2589, 0.8843, 0.7515], ["C", "2i", 0.2603, 0.031, 0.6628], ["C", "2i", 0.2897, 0.2928, 0.2782], ["C", "2i", 0.2921, 0.0829, 0.4993], ["C", "2i", 0.4648, 0.325, 0.8336], ["Bi", "2i", 0.2464, 0.3678, 0.5828], ["Cl", "2i", 0.0878, 0.6201, 0.2935], ["Cl", "2i", 0.4186, 0.683, 0.5144]], "relaxed_in": "r²SCAN+rVV10", "starting_structure": "a measured one from the Crystallography Open Database"}, "ground_state": {"method": "r²SCAN+rVV10", "program": "dft", "energy_above_hull_meV_per_atom": 164, "magnetic_order": "none"}, "notes_on_the_results": {"notes": ["Every transition is moved up by 0.75 eV, which makes the least direct gap 4.70 eV, as in HSE06. The band gap in HSE06 is 4.66 eV, and without phonons nothing is absorbed between the two.", "The transition across r²SCAN+rVV10's least direct gap, at a point near k = (0, 0.33, 0.5), is weak: its Kane energy 2|p|²/m is 0.02 eV, as a mean over polarisations. The first transition at that point whose mean Kane energy is 1 eV or more lies 0.41 eV higher.", "Some polarisation reaches 1 per μm at 4.72 eV, and at 4.84 eV all of them do, a spread of 0.11 eV. The first polarisation lies at 55° from c and the last at 29° from c, 83° apart.", "Up to 12 eV, the mean ε₂, smoothed by 0.1 eV, has peaks of 5.4 at 5.9 eV and 2.3 at 7.2 eV.", "Spin–orbit coupling, which is left out, narrows the least direct gap by 0.36 eV, and may move the onsets by as much."]}, "run_times": {"this_property": ["HSE06 single point with band energies (72 atoms, 8 k-points, bands at 5 k-points): 48 s on 32 vCPUs (Intel Xeon).", "r²SCAN+rVV10 single point with independent-particle optics (72 atoms, 36 k-points, 284 bands, k·p interpolation between the k-points): 93 s on 16 vCPUs (Intel Xeon).", "r²SCAN+rVV10 single point with independent-particle optics (72 atoms, 36 k-points, 1 k-point for the optics, 110 empty bands): 91 s on 16 vCPUs (Intel Xeon).", "Together these used 75 vCPU-minutes."]}}